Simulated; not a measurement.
{"formula": "Hg3MoSe2F6", "space_group": "P-1", "property": "magnetic ground state among collinear orders", "method": {"name": "r²SCAN+U (U = 2.7 eV on Mo)", "program": "dft", "known_error": "On oxides and halides with a U in our tests, it told rightly whether a magnet has a net moment or is an antiferromagnet in 158 of 184, missed measured ordered moments by 0.3 μB on average, and gave an order to 10 of 11 that really have none. Its competing phases and elements may have used any of our builds. Put on one zero, their energies agreed within 0.13 meV per atom in nine of ten, but about one magnetic run in fifty ended in another state."}, "notes": ["The moments are spins alone, and a site's is that within a sphere whose radius is about 0.4 of its atom's shortest bond. That holds only a third to three quarters of a 4d or 5d ion's spin.", "A label such as F1 counts that element's sites, in the structure's order.", "The values with spin–orbit coupling rest on a further run, with no atom moved and the spins started along c. All the others leave it out.", "The gap in r²SCAN+U may be too narrow, but a U on Mo or W can also open a gap in a crystal that is really a metal.", "With a U, an order of the d orbitals can distort a crystal far more than it really does."], "caution": "Some of these results are doubtful; see the notes after them.", "values": {"magnetic_order": "ferromagnetic", "kind_of_order_is_decided_in_this_method": false, "net_moment_μB_per_formula_unit": 2.0, "magnetisation_T": 0.1, "site_moments_μB": {"Mo": 1.1, "F1": 0.04}, "with_spin_orbit": {"sizes_of_spin_moments_μB": {"Mo": 1.09}, "net_spin_moment_μB_per_formula_unit": 2.0}, "without_it_on_the_same_k_points": {"sizes_of_spin_moments_μB": {"Mo": 1.1}, "net_spin_moment_μB_per_formula_unit": 2.0}, "list_of_orders": [{"order": "spins opposed in all of the Mo–Mo pairs at 4.86 Å, all at 7.14 Å and none at 7.59 Å", "energy_meV_per_magnetic_atom": -0.1}, {"order": "spins opposed in none of the Mo–Mo pairs at 4.86 Å, all at 7.14 Å and none at 7.59 Å", "energy_meV_per_magnetic_atom": 0.0}, {"order": "parallel spins", "energy_meV_per_magnetic_atom": 0}, {"order": "spins opposed in none of the Mo–Mo pairs at 4.86 Å, all at 7.14 Å and all at 7.59 Å", "energy_meV_per_magnetic_atom": 0.1}]}, "structure": {"cell": {"a": 4.856, "b": 7.139, "c": 7.594, "alpha": 117.8, "beta": 101.74, "gamma": 90.01}, "sites": [["Hg", "1a", 0, 0, 0], ["Hg", "1c", 0, 0.5, 0], ["Hg", "1f", 0.5, 0, 0.5], ["Mo", "1g", 0, 0.5, 0.5], ["Se", "2i", 0.3639, 0.8084, 0.1159], ["F", "2i", 0.2112, 0.3621, 0.6581], ["F", "2i", 0.2255, 0.777, 0.6578], ["F", "2i", 0.2341, 0.3994, 0.3008]], "relaxed_in": "r²SCAN+U (U = 2.7 eV on Mo)", "starting_structure": "a calculated one from the Alexandria database"}, "ground_state": {"method": "r²SCAN+U", "program": "dft", "energy_above_hull_meV_per_atom": 0}, "notes_on_the_results": {"notes": ["By their coarse meshes of k-points, the list's energies can be several meV off.", "The lowest orders that were compared lie within 1 meV per magnetic atom of each other, so in this method the crystal would order only below about 10 K, if at all, unless other pairs of spins couple more strongly.", "The crystal's relaxation began in space group C2/m with 12 atoms in the primitive cell, and didn't keep that symmetry.", "The magnetic order is undecided, since the lowest states are too close to rank with confidence. One of them has opposed spins and no net moment, and the values are for another.", "No state is clearly lower than this one, of those found from 13 collinear starts. The list's distances and energies, per Mo, are from rougher runs with fewer k-points, on the structure relaxed from parallel spins. With the full k-points, and relaxed only where that promised a gain, the best other state lies 0.1 meV per Mo lower. That is so slight that parallel spins are shown by convention. The gap depends on the order: in r²SCAN+U and on the same k-points, another state, with opposed spins and no net moment, has a gap that is 0.09 eV wider. The list leaves out further states, from +0.1 up.", "The electrons with a U may settle in several states, and this is the lowest that a search found in this cell. The orbitals with a U have less symmetry than the starting structure, and the atoms were free to follow."]}}